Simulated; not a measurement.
{"defect": "interstitial H", "place": "0.1 Å into the Ge from interface 2, Ge(001) under GeO₂", "stack": "GeO₂ on Ge(001)", "series": ["interstitial H in a stack of GeO₂ on Ge(001), by its depth at interface 2, Ge(001) under GeO₂"], "model": "The clean cell has 193 atoms and is 11.4 × 11.4 Å in the plane. It repeats 18 Å of Ge and 11 Å of amorphous GeO₂, with no vacuum. In the plane the Ge has r²SCAN's lattice constant (a = 5.677 Å). The film is one small, fully bonded network of about 3.6 g/cm³, which stands in for the glass. The channel's atoms with one, two and three bonds to O number 4, 4 and 0 at interface 1, and 1, 4 and 3 at interface 2. The cell is one of 48 networks that were annealed by switching bonds under a model of springs, with six H atoms on chosen sorts of site. The learned potential PET-MAD relaxed the lowest, and r²SCAN chose among eight for a low energy, a clean gap, a small field in the channel and a usual density. The cell was aged until 47 anneals and pushes with PET-MAD proposed nothing that r²SCAN put 0.01 eV lower. r²SCAN then relaxed its atoms and its period. A real interface has many local structures, and this is only one.", "method": "Plane-wave PAW DFT in our DFT code, with waves that fade out about a cutoff of 510 eV and end at 561, the one k-point (¼, ¼, ¼) and 0.01 eV of Gaussian smearing. The meta-GGA r²SCAN and the screened hybrid HSE06 each relaxed all the atoms, at a fixed lattice. The learned potential PET-MAD, which knows no charge, relaxed 74 starts near this site and proposed 29 forms. Rough neutral single points, and then the relaxed states' orbitals, suggested which charges could be stable with the Fermi level between about -1.6 and 2.0 eV on HSE06's scale below. No charge past ±4 was tried, nor past ±2 in a cell that differs from the clean one only by an O atom or an added H. r²SCAN relaxed the likeliest forms, and some that were built by rule, with the charge +1, 0 or −1. In each charge that it held, it also relaxed any new form among the lowest two that another learned potential found from those forms and 32 or more distortions. That search had two rounds, whose starts and forms are counted together, repeats included. The second had more and other distortions, and handed up to twice as many forms to r²SCAN. HSE06 relaxed the lowest of them and further starts, with the charge +1, 0 or −1. Each charge's lowest state was then solved again, in every functional, with a free spin and a search for lower electronic states. A charge counts only if it stays at the defect. Its periodic images are removed by this study's own solution of Komsa and Pasquarello's model, with a Gaussian charge and a fitted dipole between layers of calculated permittivity, lined up at the far atoms. As a check, HSE06 relaxed each state again in a cell of twice the area, without that search. A layer's band edges are calculated apart, in the same functional on a k-mesh, and lined up by the potential at its inner atoms. They are the bulk material's, and lack a thin layer's confinement, though a monolayer's are those of the lone sheet. A crystal's have r²SCAN's shift from spin–orbit coupling, which nothing else has, and a glass's lie in the tails of its bands. No energy has vibrations or temperature.", "known_errors": "Against 10 measured levels of dangling bonds at Si and SiC under SiO₂, HSE06 was 0.58 eV off on average (28% of the gap). That failed our check, as it did no better between like cases than predicting no change. On Si its +1/0 levels were on average 0.31 eV too low (28%), and its 0/−1 levels 0.13 eV too high (12%). On SiC those of a C adatom over a second-layer C, which may not be the measured centre, were 2.01 eV too high (62%). Against 46 measured levels of main-group defects in bulk crystals, placed in the middle of such stacks' channels, HSE06 gave a value for 43, and was 0.13 eV off on average (7% of the gap). That missed our marks, but beat predicting no change between like cases. Against 24 measured levels of transition metals placed likewise, HSE06 was 0.18 eV off on average (13% of the gap). That passed our check. Against 9 measured levels in insulators, which are less surely assigned, HSE06 gave a value for 7, and was 0.54 eV off on average (8% of the insulator's calculated gap), mostly too low. That missed our marks, but beat predicting no change between like cases. Against 36 measured valence offsets at insulators, HSE06 was 0.73 eV off on average (36% of their size), mostly too low. That missed our marks, but beat predicting no change between like cases. HSE06's isotropic hyperfine couplings were a median of 22% from 9 measured ones. That missed our marks, but beat predicting no change between like cases. This stack's HSE06 barrier for holes from Ge into amorphous GeO₂, as a mean over its interfaces, is 0.64 eV (16%) under the median of 3 laboratories' measurements, which span 0.9 eV. A 4×4 k-mesh moved r²SCAN's formation energies of seven defects by up to 0.03 eV (about 1%) in a stack on Si that is 12 Å wide, and a Si vacancy's by 0.18 eV (about 5%) in one of 11 Å. The search for forms had one round unless the method says two, and it can miss a lower one, above all in a glass. After one round, a harder search put some charge over 0.1 eV lower in r²SCAN in 18 of 70 random defects, by 0.55 eV on average (19% of those formation energies) and up to 1.3. After two, a third round did so in 8 of 50 others, by 0.47 eV on average (23% of those formation energies) and up to 1.0. A state with fewer than two unpaired electrons had our DFT code's light search for lower electronic states, and its standard one lowered none of 180 such states. In 139 defects, VASP's r²SCAN levels on the same structures differed by 0.02 eV on average (0.8% of the first layer's HSE06 gap).", "notes": ["In HSE06's charge 0 and −1 the H is no atom or hydride, but still a proton on an anion, and each electron beyond charge +1 lies on the stack's own atoms beside it.", "At a level outside the gap of Ge, one of the two charges would in time give its carrier to those bands. It stays at the defect here, since this thin cell's gap is wider or its own atoms hold it."], "conventions": "Edges, levels and orbitals count from each functional's own valence edge of Ge, where that layer comes nearest to the defect. A formation energy has the Fermi level there, and exchanges atoms with H₂ molecules. Atoms keep their numbers in the clean stack. The near atoms' places count from the defect's centre, with z across the layers. Each is at its periodic image nearest that, so a bond may cross the cell's edge. An IAO charge is an atom's charge in our DFT code's intrinsic atomic orbitals. A distortion includes any shift of whole layers against each other, which so small a cell can exaggerate.", "band_edges_eV": {"HSE06": {"Ge": {"valence": 0.0, "conduction": 0.67}, "amorphous GeO₂": {"valence": -3.17, "conduction": 2.02}}, "HISS": {"Ge": {"valence": 0.0, "conduction": 0.93}, "amorphous GeO₂": {"valence": -3.66, "conduction": 2.62}}, "TASK": {"Ge": {"valence": 0.0, "conduction": 0.73}, "amorphous GeO₂": {"valence": -2.77, "conduction": 2.46}}, "r²SCAN": {"Ge": {"valence": 0.0, "conduction": 0.26}, "amorphous GeO₂": {"valence": -2.48, "conduction": 1.46}}, "G₀W₀ from HSE06, in the bulk crystal, on HSE06's scale, with no like correction to the defect's levels": {"known_error": "G₀W₀'s edges aren't shown to be better than the hybrids'.", "Ge": {"valence": -0.51, "conduction": 0.27}}}, "lowest held charges as the Fermi level rises through the gap of Ge": {"HSE06": ["+1", "−1"], "HISS": ["+1", "−1"], "TASK": ["+1", "−1"], "r²SCAN": ["+1"]}, "charge_transition_levels": [{"charges": "+1/0", "eV": {"HISS": 1.08, "TASK": 0.62, "r²SCAN": 0.65}, "against Ge": {"over the conduction edge": ["HSE06", "HISS", "r²SCAN"], "in the gap": ["TASK"]}, "in_HSE06": {"both_charges_can_be_the_lowest": false, "mass_weighted_distortion_angstrom_root_u": 9.6, "note": "The two charges differ in their bonds, so the distortion and any relaxation energy include that rebonding, which may have a barrier.", "from the edges of Ge, eV": {"over_valence": 0.92, "under_conduction": -0.26}, "from the edges of amorphous GeO₂, eV": {"over_valence": 4.09, "under_conduction": 1.1}, "eV in a cell of twice the area": 0.94}}, {"charges": "+1/−1", "eV": {"HISS": 0.72, "TASK": 0.35, "r²SCAN": 0.31}, "against Ge": {"in the gap": ["HSE06", "HISS", "TASK"], "over the conduction edge": ["r²SCAN"]}, "in_HSE06": {"both_charges_can_be_the_lowest": true, "mass_weighted_distortion_angstrom_root_u": 14.7, "note": "The two charges differ in their bonds, so the distortion and any relaxation energy include that rebonding, which may have a barrier.", "from the edges of Ge, eV": {"over_valence": 0.54, "under_conduction": 0.13}, "from the edges of amorphous GeO₂, eV": {"over_valence": 3.7, "under_conduction": 1.48}, "eV in a cell of twice the area": 0.54}}, {"charges": "0/−1", "eV": {"HISS": 0.37, "TASK": 0.08, "r²SCAN": -0.04}, "against Ge": {"in the gap": ["HSE06", "HISS", "TASK"], "under the valence edge": ["r²SCAN"]}, "in_HSE06": {"both_charges_can_be_the_lowest": false, "from the edges of Ge, eV": {"over_valence": 0.15, "under_conduction": 0.52}, "from the edges of amorphous GeO₂, eV": {"over_valence": 3.32, "under_conduction": 1.87}, "at the fixed atoms of charge 0": {"vertical_level_eV": 0.67, "relaxation_energy_eV": 0.52}, "eV in a cell of twice the area": 0.15}}], "U = E(q+1) + E(q−1) − 2E(q), in eV, by q": {"0": {"HSE06": -0.77, "HISS": -0.71, "TASK": -0.55, "r²SCAN": -0.69}}, "agreement_of_the_functionals": {"formation_energies_of_one_sign": "2 of 3"}, "run_times": ["r²SCAN relaxation in our DFT code, 32 runs (193 to 194 atoms): 119 to 627 s each on 16 vCPUs (AMD EPYC, AMD EPYC 9755, Intel Xeon, Intel Xeon 6975P-C, Intel Xeon Platinum 8488C).", "search of the defect's forms with the learned potential PET-MAD, 2 runs (194 atoms): 300 to 343 s each on 16 vCPUs (AMD EPYC).", "r²SCAN single point with a search for lower states in our DFT code, 4 runs (193 to 194 atoms): 159 to 429 s each on 16 vCPUs (AMD EPYC, AMD EPYC 9755, Intel Xeon).", "r²SCAN rough single points on the proposed forms in our DFT code, 6 runs (194 atoms): 90 to 706 s each on 16 vCPUs (AMD EPYC, AMD EPYC 9755, Intel Xeon).", "relaxations with a learned potential, and not DFT, 6 runs (194 atoms): 5 to 15 s each on one shared H100.", "HSE06 relaxation in our DFT code, 5 runs (193 to 194 atoms): 285 to 1,269 s each on 32 vCPUs (AMD EPYC, Intel Xeon).", "HSE06 single point with a search for lower states in our DFT code (193 atoms): 48 s on one H200.", "HSE06 single point with a search for lower states in our DFT code, 3 runs (194 atoms): 724 to 1,387 s each on 32 vCPUs (AMD EPYC, Intel Xeon).", "HISS single point with a search for lower states in our DFT code, 3 runs (194 atoms): 57 to 58 s each on one H100.", "HISS single point with a search for lower states in our DFT code (193 atoms): 60 s on one H200.", "TASK single point with a search for lower states in our DFT code, 3 runs (194 atoms): 14 to 18 s each on one H100.", "TASK single point with a search for lower states in our DFT code (193 atoms): 150 s on 16 vCPUs (AMD EPYC).", "HSE06 single point with a search for lower states in our DFT code (194 atoms): 50 s on one H100.", "r²SCAN relaxation in our DFT code (193 atoms): 17 s on one H100.", "HSE06 relaxation in our DFT code (386 atoms): 55 s on one H200.", "HSE06 relaxation in our DFT code, 3 runs (387 atoms): 49 to 95 s each on one H100."]}